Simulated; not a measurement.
{"formula": "Mg3HfAu4", "space_group": "P4/mmm", "property": "magnetic ground state among collinear orders", "method": {"name": "r²SCAN", "program": "dft", "known_error": "On metals with no moment on V to Ni or in an f shell in our tests, it told rightly whether a magnet has a net moment or is an antiferromagnet in 4 of 7, gave moments to 7 of 18 that have no magnetic order, and made weak magnets' moments several times too large. Its competing phases and elements may have used any of our builds. Put on one zero, their energies agreed within 0.13 meV per atom in nine of ten, but about one magnetic run in fifty ended in another state."}, "notes": ["The moments are spins alone, and a site's is that within a sphere whose radius is about 0.4 of its atom's shortest bond.", "The values with spin–orbit coupling rest on a further run, with no atom moved and the spins started along c. All the others leave it out.", "r²SCAN can give a metal moments that are too large, or that the real one lacks, and can choose the wrong order."], "caution": "Some of these results are doubtful; see the notes after them.", "structure": {"cell": {"a": 3.239, "c": 13.698}, "sites": [["Mg", "1a", 0, 0, 0], ["Mg", "2g", 0, 0, 0.242], ["Hf", "1b", 0, 0, 0.5], ["Au", "2h", 0.5, 0.5, 0.1205], ["Au", "2h", 0.5, 0.5, 0.3678]], "relaxed_in": "r²SCAN", "starting_structure": "a calculated one from the Alexandria database"}, "values": {"magnetic_order": "antiferromagnetic", "kind_of_order_is_decided_in_this_method": false, "net_moment_μB_per_formula_unit": 0.0, "site_moments_μB": {"Hf": [0.31, -0.31]}, "with_spin_orbit": {"sizes_of_spin_moments_μB": {"Hf": 0.29}}, "without_it_on_the_same_k_points": {"sizes_of_spin_moments_μB": {"Hf": 0.31}}, "list_of_orders": [{"order": "the ground state's order (spins opposed in none of the Hf–Hf pairs at 3.24 Å and all at 13.70 Å)", "energy_meV_per_magnetic_atom": -1.2}, {"order": "parallel spins", "energy_meV_per_magnetic_atom": 0}, {"order": "spins opposed in none of the Hf–Hf pairs at 3.24 Å and half at 13.70 Å", "energy_meV_per_magnetic_atom": 0.2}, {"order": "spins opposed in 1/4 of the Hf–Hf pairs at 3.24 Å and none at 13.70 Å", "energy_meV_per_magnetic_atom": 11.6}]}, "ground_state": {"method": "r²SCAN", "program": "dft", "energy_above_hull_meV_per_atom": 24}, "notes_on_the_results": {"notes": ["By their coarse meshes of k-points, the list's energies can be several meV off.", "The magnetic order is undecided, since the lowest states are too close to rank with confidence. One of them has a net moment of 0.5 μB per formula unit, and the values are for another. Spins are parallel out to 13.35 Å, and opposed in all of the Hf–Hf pairs at 13.70 Å and in none at 13.74 Å. The spins form alternating (001) layers, 13.7 Å apart.", "This is the lowest state found from nine collinear starts. The list's distances and energies, per Hf, are from rougher runs with fewer k-points, on the structure relaxed from parallel spins. With the full k-points, and relaxed only where that promised a gain, this state lies 0.6 meV per Hf below parallel spins. Relaxing this order promised next to no gain, so its structure is the one to which the parallel start relaxed. The list leaves out further states, from +25 up."]}}